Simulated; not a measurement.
{"formula": "Mn4Pd5Ag", "space_group": "Pmmm", "property": "plasma frequency and Fermi velocity", "method": {"name": "r²SCAN", "program": "The DFT code and BoltzTraP2 26.3.1", "known_error": "In our tests on 28 metals, its plasma frequencies missed the measured ones by 13% in the median and were mostly too high, most of all in the magnets Fe and FeSn, at 1.7 and 2.6 times the measured."}, "notes": ["BoltzTraP2 interpolated the bands from 135 irreducible k-points. The sums over the Fermi surface are at 300 K, without spin–orbit coupling. The plasma frequency is Drude's, unscreened. All electrons are taken to have one mean free path λ, which isn't calculated. Correlations that make electrons heavier are left out.", "These are the figures of the magnetic order that is given, and can change much with that order.", "The remaining notes are on the crystal's structure and ground state.", "r²SCAN can give a metal moments that are too large, or that the real one lacks, and can choose the wrong order.", "r²SCAN's large moments on Mn made several metals' volumes over 5% too large in our tests."], "caution": "The crystal's structure or ground state is in some doubt; see the notes after the results.", "structure": {"cell": {"a": 2.872, "b": 3.606, "c": 14.501}, "sites": [["Mn", "2q", 0, 0, 0.099], ["Mn", "2q", 0, 0, 0.2979], ["Pd", "1f", 0.5, 0.5, 0], ["Pd", "2t", 0.5, 0.5, 0.1959], ["Pd", "2t", 0.5, 0.5, 0.3903], ["Ag", "1c", 0, 0, 0.5]], "relaxed_in": "r²SCAN", "starting_structure": "a calculated one from the Alexandria database"}, "values": {"plasma_frequency_eV": 3.23, "rms_fermi_velocity_1e5_m_per_s": 6.05, "resistivity_times_mean_free_path_1e-16_ohm_m2": 31.2, "lowest_plasma_frequency_eV": 2.83, "highest_plasma_frequency_eV": 3.78, "resistivity_times_mean_free_path_along_best_axis_1e-16_ohm_m2": 25.1, "resistivity_times_mean_free_path_along_worst_axis_1e-16_ohm_m2": 45.1}, "ground_state": {"method": "r²SCAN", "program": "dft", "energy_above_hull_meV_per_atom": 5, "magnetic_order": "antiferromagnetic"}, "notes_on_the_results": {"notes": ["The plasma frequency is 3.78 eV along a, 2.99 along b and 2.83 along c, with a root mean square of 3.23. On their own k-mesh, these sums have 0.16 states per eV and atom at the Fermi level.", "The resistivity times λ is 25.1 × 10⁻¹⁶ Ω m² along a, 29.3 along b and 45.1 along c, with a harmonic mean of 31.2.", "The remaining notes are on the crystal's structure and ground state.", "The crystal's relaxation began in space group P4/mmm with 10 atoms in the primitive cell, and didn't keep that symmetry.", "Against the structure on which the magnetic orders were first compared, the lowest one's relaxation strains the crystal by up to 12.7%."]}, "run_times": {"this_property": ["r²SCAN single point with band energies, 4 runs (20 atoms, 280 k-points, spin-polarised): from 51 s (bands at 57 k-points) to 2.2 min (bands at 160 k-points) on 16 vCPUs (Intel Xeon), summing to 6.5 min.", "BoltzTraP2, band interpolation and Boltzmann transport, 2 runs (20 atoms, 14 bands): 5 s (57 irreducible k-points) and 6 s (135 irreducible k-points) on 4 vCPUs (AMD EPYC).", "Together these used 1.7 vCPU-hours."]}}